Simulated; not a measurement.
{"formula": "LuIr2", "space_group": "Fd-3m", "property": "relaxed structure and ground state", "method": {"name": "r²SCAN", "program": "dft", "spin_orbit_shift_from": {"band gap": "r²SCAN+SOC", "formation energy": "r²SCAN+SOC"}, "in_general": "The crystal is relaxed with density functional theory in a plane-wave PAW code, using r²SCAN, a meta-GGA functional, with spin. DFT starts from a learned potential's guess (PET-MAD or PET-OMat) where that lies near the starting structure, and from the starting structure too where the guess goes far. A few collinear magnetic orders are tried wherever a moment survives, and the relaxation keeps the starting symmetry unless such an order lowers it. All this is at 0 K, for perfectly ordered crystals, without zero-point energy, spin–orbit coupling, a Hubbard U or long-range dispersion forces."}, "values": {"volume_Å3_per_atom": 17.32, "density_g_per_cm3": 17.88, "formation_energy_eV_per_atom": -0.875, "cohesive_energy_eV_per_atom": 7.07, "band_gap_eV": 0.0, "formation_energy_with_spin_orbit_eV_per_atom": -0.893, "band_gap_with_spin_orbit_eV": 0.0, "magnetic_order": "none"}, "structure": {"origin_choice": 2, "cell": {"a": 7.463}, "sites": [["Lu", "8a", 0.125, 0.125, 0.125], ["Ir", "16d", 0.5, 0.5, 0.5]], "relaxed_in": "r²SCAN", "starting_structure": "a measured one from the Crystallography Open Database", "before_relaxation": {"space_group": "Fd-3m", "origin_choice": 2, "cell": {"a": 7.453}, "sites": [["Lu", "8a", 0.125, 0.125, 0.125], ["Ir", "16d", 0.5, 0.5, 0.5]]}}, "measured": ["Measured at an unlisted temperature: a = 7.453 Å (Takano et al., Solid State Communications 61, 611, 1987; COD 1522985). The relaxed volume is 0.4% larger."], "notes_on_the_results": {"notes": ["Relaxed LuIr₂: space group Fd-3m, 6 atoms in the primitive cell, 17.32 Å³ per atom, 17.88 g/cm³", "Neighbours: Lu has 12 Ir at 3.09 Å and 4 Lu at 3.23 Å. Ir has 6 Ir at 2.64 Å and 6 Lu at 3.09 Å [icosahedron].", "Formation energy: −0.875 eV per atom, from hcp Lu (space group P6_3/mmc, ferromagnetic in r²SCAN, unlike the real metal; the moments lower it by about 25 meV per atom) and fcc Ir (space group Fm-3m).", "Magnetism: no moments. No lower state came from starting with parallel spins.", "Band gap (r²SCAN): none, so it is a metal. The density of states at the Fermi level, averaged over about 0.1 eV, is 0.55 per eV per atom.", "In r²SCAN it is a metal with spin–orbit coupling and without it. The coupling raises the density of states at the Fermi level by 0.13 per eV per atom, to 0.68.", "In r²SCAN the coupling lowers the formation energy by 0.018 eV per atom, to −0.893."]}, "run_times": {"this_calculation": ["r²SCAN single point, 5 runs (6 atoms): from 3 s (7×7×7 k-mesh, light settings) to 4 s (7×7×7 k-mesh, spin-polarised, light settings) on 4 vCPUs (AMD EPYC), summing to 19 s.", "r²SCAN relaxation (6 atoms, 7×7×7 k-mesh, 4 steps): 4 s on 4 vCPUs (AMD EPYC).", "r²SCAN single point with band energies (6 atoms, 432 k-points, bands at 83 k-points): 6 s on 4 vCPUs (AMD EPYC).", "r²SCAN single point with density of states (6 atoms, 6×6×6 k-mesh, 12×12×12 k-mesh for the density of states): 5 s on 4 vCPUs (AMD EPYC).", "r²SCAN+SOC single point with density of states (6 atoms, 6×6×6 k-mesh, 12×12×12 k-mesh for the density of states): 9 s on 16 vCPUs (AMD EPYC).", "Together these used 4.7 vCPU-minutes."]}}